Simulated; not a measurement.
{"formula": "Fr2MnF6", "space_group": "Fm-3m", "property": "magnetocrystalline anisotropy and orbital moments", "method": {"name": "r²SCAN with spin–orbit coupling, by second variation with a local stand-in for r²SCAN's exchange–correlation kernel in the spins' response", "program": "dft", "known_error": "We haven't tested its orbital moments against measurements."}, "notes": ["These values belong to the calculated collinear order, which may well not be the real one, and another order would have others.", "The crystal and its order are cubic, so to second order in the coupling no direction is favoured. The fourth-order constant that is left isn't calculated.", "Orbital moments are means over a site's atoms, within atomic spheres, in second variation, and positive where parallel to the atom's spin.", "The finest k-mesh has 64 points, with 112 empty bands and a smearing of 0.05 eV.", "The remaining notes are on the crystal's structure and ground state.", "Nearly all the compounds of Fr from which the hull is built are copies of like elements' compounds, so a missing competing phase is likelier than usual.", "In our tests on five chlorides and bromides, the gap in r²SCAN with a U was up to 1.5 eV too narrow. We have tested no fluoride, whose gap may be several eV too narrow.", "With spin–orbit coupling a gap in r²SCAN+U is usually too narrow, so it needn't be nearer the real one than the gap without.", "r²SCAN+U can choose the wrong magnetic order, or give one to a crystal that really has none."], "caution": "The crystal's structure or ground state is in some doubt; see the notes after the results.", "values": {"anisotropy_constant_MJ_per_m3": null, "spin_magnetisation_T": 0.18, "orbital_moments_μB": {"spins along a": {"Mn": -0.017}}}, "structure": {"cell": {"a": 9.151}, "sites": [["Fr", "8c", 0.25, 0.25, 0.25], ["Mn", "4a", 0, 0, 0], ["F", "24e", 0.1985, 0, 0]], "relaxed_in": "r²SCAN+U (U = 1.7 eV on Mn)", "starting_structure": "a guess, made by putting other elements into another crystal's structure, with its cell estimated from like compounds, by learned potentials and a fit to DFT's volumes"}, "ground_state": {"method": "r²SCAN+U", "program": "dft", "energy_above_hull_meV_per_atom": 0, "magnetic_order": "ferromagnetic", "kind_of_order_is_decided_in_this_method": false}, "notes_on_the_results": {"notes": ["Spin–orbit coupling is added to the collinear state by second variation. In r²SCAN the spin moments within atomic spheres are Mn 2.44 μB. This calculation leaves out the U, so its moments and gap differ from the ground state's. Without spin–orbit coupling, and on a rough k-mesh, the gap is about 3.6 eV.", "The remaining notes are on the crystal's structure and ground state.", "The magnetic order is undecided, since the lowest states are too close to rank with confidence.", "The gap depends on the order: in r²SCAN+U and on the same k-points, another state, with opposed spins and no net moment, has a gap that is 0.12 eV wider."]}, "run_times": {"this_property": ["r²SCAN single point with force-theorem magnetic anisotropy (9 atoms, 4×4×4 k-mesh, spin-polarised): 36 s on 4 vCPUs (Intel Xeon)."]}}